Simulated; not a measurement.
{"formula": "LaPdPt2", "space_group": "P4/mmm", "property": "relaxed structure and formation energy", "method": {"name": "r²SCAN", "program": "our DFT code", "known_error": "On alloys and other crystals with few anions or none in our tests, it missed measured formation enthalpies by 0.05 eV per atom and volumes by 1.5% on average. Its competing phases and elements may have used any of our builds. Put on one zero, their energies agreed within 0.13 meV per atom in nine of ten, but about one magnetic run in fifty ended in another state."}, "notes": ["A learned potential took the relaxation's first steps, and DFT finished it. No distortion of lower symmetry was looked for, except any that an order of spins or orbitals brings, so the crystal may be unstable against one.", "The values with spin–orbit coupling rest on a further run, with no atom moved. All the others leave it out. In our tests on six compounds, our DFT code and VASP differed by 0.01 eV per atom on average in the coupling's effect on the formation energy.", "The hull is built from a list of measured and predicted phases of these elements, in the same method. Most of those were relaxed by a learned potential and then loosely by DFT, which in a few left the potential's cell as it was.", "In our tests the cohesive energies of 22 transition metals missed by 0.4 eV per atom on average, and a compound carries its elements' errors in proportion.", "The states at the Fermi level are averaged over about 0.1 eV.", "The formation energy is relative to double hcp La, fcc Pd (ferromagnetic in r²SCAN, unlike the real metal; the moments lower that metal by about 10 meV per Pd atom) and fcc Pt."], "caution": "Some of these results are doubtful; see the notes after them.", "structure": {"cell": {"a": 4.163, "c": 4.305}, "sites": [["La", "1a", 0, 0, 0], ["Pd", "1c", 0.5, 0.5, 0], ["Pt", "2e", 0, 0.5, 0.5]], "relaxed_in": "r²SCAN", "before_relaxation": {"source": "a calculated one from the Alexandria database", "space_group": "P4/mmm", "cell": {"a": 4.2, "c": 4.297}, "sites": [["La", "1a", 0, 0, 0], ["Pd", "1c", 0.5, 0.5, 0], ["Pt", "2e", 0, 0.5, 0.5]]}}, "values": {"formation_energy_eV_per_atom": -0.89, "energy_above_hull_meV_per_atom": 85, "cohesive_energy_eV_per_atom": 5.74, "band_gap_eV": 0.0, "states_at_fermi_level_per_eV_per_atom": 0.31, "unenhanced_sommerfeld_coefficient_mJ_per_K2_per_mol_of_atoms": 0.73, "density_g_per_cm3": 14.15, "volume_Å3_per_atom": 18.65, "magnetic_order": "none", "formation_energy_with_spin_orbit_eV_per_atom": -0.845, "band_gap_with_spin_orbit_eV": 0.0, "states_at_fermi_level_with_spin_orbit_per_eV_per_atom": 0.35, "dimensions_of_bonding": 3, "is_polar": false, "nearest_neighbours_Å": {"La–Pd": 2.94, "Pt–Pt": 2.94}, "neighbours": {"La": "4 Pd at 2.94 Å and 8 Pt at 2.99 Å [cuboctahedron]", "Pd": "4 La at 2.94 Å and 8 Pt at 2.99 Å [cuboctahedron]", "Pt": "4 Pt at 2.94 Å, 4 La at 2.99 Å and 4 Pd at 2.99 Å [cuboctahedron]"}, "lowest_mixture_of_other_formulas": [{"formula": "La3Pd2Pt7", "space_group": "R-3m", "share_of_atoms": 0.857, "formation_energy_eV_per_atom": -1.001, "structure_is_from": "Alexandria"}, {"formula": "LaPd3", "space_group": "Pm-3m", "share_of_atoms": 0.143, "formation_energy_eV_per_atom": -0.82, "structure_is_from": "the Materials Project"}], "energy_above_that_mixture_meV_per_atom": 85}, "notes_on_the_results": {"notes": ["Another structure of this formula, one from Alexandria in space group R-3m, lies 82 meV per atom below the crystal. That structure has a formation energy of −0.972 eV per atom and 19.3 Å³ per atom, and is listed with 12 atoms in its primitive cell. On its own mesh of k-points, that structure's gap is zero in r²SCAN.", "No lower state came from starting with parallel spins."]}, "run_times": {"relaxation_and_ground_state": ["The learned potential PET-MAD, first guess at the structure, which DFT may not use (4 atoms): 14 s on 4 vCPUs (AMD EPYC).", "Our DFT code, r²SCAN single point, 4 runs (4 atoms): from 5 s (400 k-points, light settings) to 9 s (400 k-points, spin-polarised, light settings) on 4 vCPUs, summing to 28 s.", "Our DFT code, r²SCAN relaxation (4 atoms, 490 k-points, 6 steps): 6 s on 4 vCPUs (AMD EPYC).", "Our DFT code, r²SCAN relaxation (4 atoms, 2,816 k-points, 6 steps): 12 s on 16 vCPUs (Intel Xeon).", "Our DFT code, r²SCAN single point with band energies (4 atoms, 588 k-points, bands at 270 k-points): 11 s on 4 vCPUs (Intel Xeon).", "Our DFT code, r²SCAN single point with density of states (4 atoms, 2,000 k-points): 8 s on 4 vCPUs (AMD EPYC).", "Our DFT code, r²SCAN+SOC single point with density of states (4 atoms, 2,000 k-points): 28 s on 16 vCPUs (Intel Xeon).", "Together these used 15 vCPU-minutes."]}}